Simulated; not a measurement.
{"what": "The passage of one In atom through monolayer 1H-WSe₂ with no defect, at 4% biaxial tension.", "series": ["Metals through monolayer 1H-WSe₂ with no defect, at 4% biaxial tension (the metal changes)", "In through monolayer 1H-WSe₂ with no defect, under biaxial tension (the strain changes)"], "method": "Plane-wave PAW DFT in our DFT code, with a smooth cutoff about 450 eV, Gaussian smearing of 0.01 eV, a dipole correction and a search for lower electronic states at each minimum and top. Structures, and every value that names no other method, are from r²SCAN+rVV10 on Γ alone, at its own lattice constant. The values of HSE06+rVV10, rev-vdW-DF2, RPBE are single points at those structures, and not their own minima or saddles. HSE06's rVV10 has our DFT code's own fitted damping. RPBE has no dispersion. VASP 6.6.1 repeated r²SCAN+rVV10's single points with its own PAW datasets, at 600 eV. Each value under energies includes the change that r²SCAN+rVV10 gave on a Γ-centred 3×3 k-mesh. The periodic cell is neutral, with one guest, and the sheet free-standing, with no substrate, metal film or field. Energies are static, with no zero-point or thermal terms, and with collinear spin and no spin–orbit coupling.", "search": "The learned potential PET-MAD-S 1.6 proposed the structures: it dropped the atom on up to ten spots of each face (or of one, where they're alike) and put it at 16 random places in the sheet, all within 2.6 Å of the cell's middle, and relaxed 5 ways through, of which 2 had their minima relaxed in DFT. The minima and tops given here were then relaxed in r²SCAN+rVV10, with every atom free and the cell fixed, the tops by a climbing elastic band. The atom was also dropped on any of the usual sites that those lacked in r²SCAN+rVV10 itself. The path is the lowest over all those hops, which may be joined through copies by symmetry. Hops that looked far lower than the highest weren't climbed. No path was tried on which the atom stays behind in place of one of the sheet's, so a lower route may exist.", "lab_check": "The barriers are unchecked, as we found no measured one for a metal's passage through a known opening. Against related measurements, mostly on supported sheets or bulk crystals, r²SCAN+rVV10 missed two of our marks. Taking a top under the free atom's energy plus 0.3 eV as passable, it gave 4 of 5 reported outcomes (3 of them inferred with DFT's help), but not the only one that was blocked, Au at bilayer silica. For K on graphene it gave a binding 46% (0.46 eV) stronger, and a height just over 7% lower, than those on graphite, against marks of 25% and 7%. It met our marks on 6 bond lengths in graphene's holes (1.2% off on average; 4 are EXAFS fits of N-doped carbon powders) and on adatoms' sites and magnetism (5 of 6 right, but not Co's site).", "known_errors": "The search can miss a lower path or minimum. A second one, with other random starts and twice the effort, moved 5 of 58 random cases' barriers by over 0.1 eV: one down by 0.4 eV (53%), and four up by 8 to 14%. Another learned potential led DFT to a barrier over 0.1 eV lower in 2 of 27 (by 4 to 5%), and to such a deeper minimum in 1 of 28 (by 7% of its binding). Cells about twice as large moved 10 barriers by 0.05 eV on average (1.5% of their mean, but 45% of the smallest), and their binding energies by up to 7%, though the cases that depend most on the k-mesh weren't among them. In 4 cases VASP, on the same structures, differed by up to 0.02 eV in the barrier (at most 8%) and up to 0.13 eV in the binding energy (29% of that one).", "definitions": "A minimum counts if the guest has pulled none of the sheet's atoms from its place, or else only where no other was found. A landing is the lowest such one that an atom dropped from that side relaxed into, which can lie within the sheet, or at which the proposed paths stopped at over 2.2 Å from the middle on that side, if the way from there has the same top. A barrier is the path's top over that landing, so it leaves out the energy to get away again afterwards. The binding energy is the free atom's and the empty sheet's, less that of the deepest minimum that counts, which needn't lie on the path. A height is over the sheet's middle plane, as that lies about the atom. The solid metal is tetragonal In.", "empty_sheet": {"cell": "W27Se54", "unstrained_lattice_constant_A": 3.299, "faces_are_alike": true, "widest_straight_channel_radius_to_the_nuclei_A": 1.98, "cell_moment_muB": {"r²SCAN+rVV10": 0.0, "HSE06+rVV10": 0.0, "rev-vdW-DF2": 0.0, "RPBE": 0.0, "r²SCAN+rVV10 in VASP": 0.0}, "highest_filled_and_lowest_empty_level_from_the_upper_vacuum_eV": {"r²SCAN+rVV10": [-5.41, -4.29], "HSE06+rVV10": [-5.66, -4.18]}}, "free_atom_moment_muB": {"r²SCAN+rVV10": 1.0, "HSE06+rVV10": 1.0, "rev-vdW-DF2": 1.0, "RPBE": 1.0, "r²SCAN+rVV10 in VASP": 1.0}, "energies": {"barrier_from_above_eV": {"r²SCAN+rVV10": 3.69, "HSE06+rVV10": 3.46, "rev-vdW-DF2": 3.86, "RPBE": 4.09}, "binding_energy_eV": {"r²SCAN+rVV10": 1.4, "HSE06+rVV10": 1.5, "rev-vdW-DF2": 1.25, "RPBE": 0.64}, "top_over_the_free_atom_eV": {"r²SCAN+rVV10": 2.29, "HSE06+rVV10": 1.97, "rev-vdW-DF2": 2.6, "RPBE": 3.45, "r²SCAN+rVV10 in VASP": 2.31}, "deepest_minimum_over_the_solid_metal_eV": {"r²SCAN+rVV10": 1.25}, "top_over_the_solid_metal_eV": {"r²SCAN+rVV10": 4.93}}, "agreement": {"barrier_from_above": "The 4 functionals span 0.63 eV (17% of r²SCAN+rVV10's value), and agree on the sign.", "binding_energy": "The 4 functionals span 0.86 eV (61% of r²SCAN+rVV10's value), and agree on the sign.", "top_over_the_free_atom": "The 4 functionals span 1.48 eV (65% of r²SCAN+rVV10's value), and agree on the sign."}, "rates": {"about": "log₁₀ of the passages a second of an atom at the upper landing, by Arrhenius's law with an assumed, and not calculated, attempt frequency of 10¹³ per second. It leaves out getting away on the far side, and the atom's leaving by easier ways.", "at_100_C": {"r²SCAN+rVV10": -36.8, "HSE06+rVV10": -33.7, "rev-vdW-DF2": -39.1, "RPBE": -42.2, "spread_in_decades": 8.5}, "at_400_C": {"r²SCAN+rVV10": -14.6, "HSE06+rVV10": -12.9, "rev-vdW-DF2": -15.9, "RPBE": -17.6, "spread_in_decades": 4.7}}, "landing_from_above": {"height_A": 3.77, "nearest_neighbours_A": {"Se": [2.97, 2.98, 2.98]}, "guest_hirshfeld_moment_muB": 0.0, "guest_bader_charge_e": 0.67, "largest_move_of_a_sheet_atom_A": 0.05, "cell_moment_muB": {"r²SCAN+rVV10": 1.0, "HSE06+rVV10": 1.0, "rev-vdW-DF2": 1.0, "RPBE": 1.0}, "about_the_moments": "On the finer k-mesh r²SCAN+rVV10 gives the cell 0.56 μB, so these moments, and the splitting of any levels, come partly from the coarser one.", "highest_filled_and_lowest_empty_level_from_the_upper_vacuum_eV": {"r²SCAN+rVV10": [-4.04, -3.94], "HSE06+rVV10": [-4.1, -3.82]}}, "top_of_the_path": {"height_A": 1.73, "nearest_neighbours_A": {"Se": [2.43, 2.72, 2.72], "W": [2.66]}, "guest_hirshfeld_moment_muB": 0.07, "guest_bader_charge_e": 0.86, "sheet_bonds_opened": ["Se–W from 2.56 to 4.76 Å", "Se–W from 2.56 to 3.11 Å"], "sheet_bonds_made": ["Se–W from 4.28 to 2.80 Å"], "largest_move_of_a_sheet_atom_A": 1.37, "cell_moment_muB": {"r²SCAN+rVV10": 1.0, "HSE06+rVV10": 1.0, "rev-vdW-DF2": 1.0, "RPBE": 1.0, "r²SCAN+rVV10 in VASP": 1.0}, "highest_filled_and_lowest_empty_level_from_the_upper_vacuum_eV": {"r²SCAN+rVV10": [-4.75, -4.22], "HSE06+rVV10": [-5.03, -4.14]}, "energy_of_bending_the_sheet_alone_eV": 4.88}, "path": {"about": "From above to below, in r²SCAN+rVV10, without the finer mesh. Energies count from the landing from above, and the images' include the smearing's entropy.", "steps": [{"minimum_eV": 0.0, "height_A": 3.77, "nearest_neighbours_A": {"Se": [2.97, 2.98, 2.98]}}, {"hop": "climbed", "top_eV": 3.78, "images_height_A": [3.77, 3.64, 3.61, 2.85, 1.73, 1.24, 0.75, 0.37, -0.0], "images_eV": [0.0, 1.49, 2.56, 3.03, 3.78, 3.26, 2.68, 2.33, 2.16], "images_cell_moment_muB": [1.0, 1.0, 1.0, 1.0, 1.0, 1.0, 1.0, 1.0, 1.0]}, {"minimum_eV": 2.16, "height_A": -0.0, "nearest_neighbours_A": {"Se": [2.55, 2.55], "W": [2.58, 2.81, 3.12]}}, {"hop": "a copy of another by symmetry", "top_eV": 3.78, "images_height_A": [0.0, -0.37, -0.75, -1.24, -1.73, -2.85, -3.61, -3.64, -3.77], "images_eV": [2.16, 2.33, 2.68, 3.26, 3.78, 3.03, 2.56, 1.49, 0.0], "images_cell_moment_muB": [1.0, 1.0, 1.0, 1.0, 1.0, 1.0, 1.0, 1.0, 1.0]}, {"minimum_eV": 0.0, "height_A": -3.77, "nearest_neighbours_A": {"Se": [2.97, 2.98, 2.98]}}], "higher_paths_tops_eV": [4.09]}, "structures": {"about": "Cartesian positions in Å, from r²SCAN+rVV10, of the guest and of 24 of the sheet's atoms about its way.", "cell": [[15.44, 8.914, 0.0], [-15.44, 8.914, 0.0], [0.0, 0.0, 17.0]], "empty": ["W 5.15 -0.99 0.00", "W 3.43 1.98 0.00", "Se 5.15 0.99 1.62", "Se 5.15 0.99 -1.62", "W 0.00 1.98 0.00", "Se 1.72 0.99 1.62", "Se 1.72 0.99 -1.62", "Se 0.00 3.96 1.62", "Se 0.00 3.96 -1.62", "W 0.00 -3.96 0.00", "Se 1.72 -4.95 1.62", "Se 1.72 -4.95 -1.62", "W -1.72 -0.99 0.00", "Se 0.00 -1.98 1.62", "Se 0.00 -1.98 -1.62", "W 3.43 -3.96 0.00", "W 1.72 -0.99 0.00", "Se 3.43 -1.98 1.62", "Se 3.43 -1.98 -1.62", "Se -3.43 -1.98 1.62", "Se -3.43 -1.98 -1.62", "W -3.43 1.98 0.00", "Se -1.72 0.99 1.62", "Se -1.72 0.99 -1.62"], "landing_from_above": ["In 1.72 -1.00 3.80", "W 5.17 -0.97 0.01", "W 3.46 1.99 0.01", "Se 5.17 1.00 1.63", "Se 5.16 1.00 -1.62", "W -0.03 1.99 0.01", "Se 1.72 1.04 1.62", "Se 1.72 0.99 -1.59", "Se -0.01 3.98 1.62", "Se -0.01 3.96 -1.62", "W 0.01 -3.99 0.01", "Se 1.72 -4.98 1.63", "Se 1.72 -4.96 -1.62", "W -1.74 -0.97 0.01", "Se -0.04 -2.00 1.62", "Se 0.00 -1.98 -1.59", "W 3.43 -3.99 0.01", "W 1.72 -0.99 0.03", "Se 3.47 -2.01 1.61", "Se 3.43 -1.98 -1.59", "Se -3.45 -1.98 1.62", "Se -3.44 -1.98 -1.62", "W -3.44 1.99 0.00", "Se -1.74 1.00 1.63", "Se -1.73 1.00 -1.62"], "top_of_the_path": ["In 1.35 -1.20 2.01", "W 5.41 -1.19 -0.08", "W 3.39 2.31 -0.08", "Se 4.98 0.89 1.49", "Se 5.07 0.95 -1.65", "W -0.12 2.16 0.04", "Se 1.67 1.48 1.72", "Se 1.67 1.18 -1.61", "Se -0.05 4.15 1.61", "Se -0.05 4.03 -1.67", "W -0.08 -4.08 0.27", "Se 1.77 -5.05 1.73", "Se 1.63 -4.91 -1.50", "W -1.86 -1.00 0.27", "Se -0.74 -2.41 2.27", "Se 0.30 -1.81 -0.80", "W 3.53 -4.16 0.04", "W 2.90 -0.31 0.04", "Se 3.83 -2.26 1.72", "Se 3.57 -2.12 -1.61", "Se -3.69 -2.03 1.72", "Se -3.39 -1.99 -1.51", "W -3.45 1.96 0.02", "Se -1.78 1.09 1.73", "Se -1.72 0.90 -1.50"]}, "run_times": ["relaxation with r²SCAN+rVV10 in our DFT code (3 atoms): 8 s on 8 vCPUs (AMD EPYC).", "starting structures, relaxed by the learned potential PET-MAD-S 1.6 (81 atoms): 47 s on 4 vCPUs (AMD EPYC).", "r²SCAN+rVV10 relaxations in our DFT code, with searches for lower electronic states, 11 runs (81 to 82 atoms): 143 to 1,941 s each on 16 vCPUs (AMD EPYC, Intel Xeon, Intel Xeon Platinum 8488C).", "a search for resting places and paths, by the learned potential PET-MAD-S 1.6 (82 atoms): 1,137 s on 8 vCPUs (AMD EPYC).", "r²SCAN+rVV10 climbing elastic band in our DFT code, with a search for lower electronic states at its top, 4 runs (82 atoms): 2,883 to 5,014 s each on 16 vCPUs (AMD EPYC, AMD EPYC 9755).", "single points in our DFT code, with searches for lower electronic states, by r²SCAN+rVV10, rev-vdW-DF2, RPBE, 4 runs (1 to 82 atoms): 237 to 2,773 s each on 16 vCPUs (AMD EPYC, AMD EPYC 9755, Intel Xeon 6975P-C).", "HSE06+rVV10 single point in our DFT code, started from r²SCAN+rVV10's, with searches for lower electronic states, 3 runs (1 to 82 atoms): 30 to 112 s each on one H100.", "single points in our DFT code, with searches for lower electronic states, by r²SCAN+rVV10 (81 atoms): 918 s on 16 vCPUs (Intel Xeon Platinum 8488C).", "HSE06+rVV10 single point in our DFT code, started from r²SCAN+rVV10's, with searches for lower electronic states (81 atoms): 45 s on one H200.", "r²SCAN+rVV10 relaxation of the solid metal in our DFT code (1 atoms): 17 s on 8 vCPUs (AMD EPYC)."]}